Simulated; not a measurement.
{"formula": "Ce2AsI2", "space_group": "P-3m1", "property": "magnetic ground state among collinear orders", "method": {"name": "r²SCAN+rVV10", "program": "dft", "known_error": "On compounds of Ce, Yb and the actinides in our tests, it told rightly whether a magnet has a net moment or is an antiferromagnet in 29 of 41, and gave moments to 30 of 43 that have no magnetic order. Its competing phases and elements may have used any of our builds. Put on one zero, their energies agreed within 0.13 meV per atom in nine of ten, but about one magnetic run in fifty ended in another state."}, "notes": ["The moments are spins alone, and a site's is that within a sphere whose radius is about 0.4 of its atom's shortest bond.", "The values with spin–orbit coupling rest on a further run, with no atom moved and the spins started along c. All the others leave it out. A small change in Ce's spin doesn't show that the coupling matters little.", "The polarisation is averaged over about 0.1 eV.", "r²SCAN leaves the 4f electron of trivalent Ce at the Fermi level, which can make an insulator a metal. A partly filled 4f shell has several states in r²SCAN, and a calculation can end in one that is up to 0.1 eV per atom above the lowest.", "Without a U, r²SCAN+rVV10 can turn an insulating oxide or halide with moments into a metal.", "r²SCAN+rVV10 can give a metal moments that are too large, or that the real one lacks, and can choose the wrong order.", "The moment on Ce is the spin alone, without the orbital moment, which opposes the spin and is usually larger."], "caution": "Some of these results are doubtful; see the notes after them.", "structure": {"cell": {"a": 4.334, "c": 10.863}, "sites": [["Ce", "2d", "1/3", "2/3", 0.151], ["As", "1a", 0, 0, 0], ["I", "2d", "1/3", "2/3", 0.6577]], "relaxed_in": "r²SCAN+rVV10", "starting_structure": "a calculated one from the Open Quantum Materials Database"}, "values": {"magnetic_order": "ferromagnetic", "kind_of_order_is_decided_in_this_method": false, "net_moment_μB_per_formula_unit": 2.34, "magnetisation_T": 0.15, "site_moments_μB": {"Ce": 1.06, "As": -0.03}, "spin_polarisation_at_fermi_level_percent": 30, "with_spin_orbit": {"sizes_of_spin_moments_μB": {"Ce": 1.02}, "net_spin_moment_μB_per_formula_unit": 2.18}, "without_it_on_the_same_k_points": {"sizes_of_spin_moments_μB": {"Ce": 1.03}, "net_spin_moment_μB_per_formula_unit": 2.24}, "list_of_orders_from_another_structure_or_filling": [{"order": "spins opposed in 2/3 of the Ce–Ce pairs at 4.12 Å, none at 5.98 Å and 1/3 at 7.98 Å", "energy_meV_per_magnetic_atom": -5.4}, {"order": "parallel spins", "energy_meV_per_magnetic_atom": 0}, {"order": "spins opposed in 2/3 of the Ce–Ce pairs at 4.12 Å, 1/3 at 5.98 Å and 1/3 at 7.98 Å", "energy_meV_per_magnetic_atom": 0.4}, {"order": "spins opposed in 1/3 of the Ce–Ce pairs at 4.12 Å, all at 5.98 Å and 2/3 at 7.98 Å", "energy_meV_per_magnetic_atom": 2.7}, {"order": "spins opposed in all of the Ce–Ce pairs at 4.12 Å, all at 5.98 Å and none at 7.98 Å", "energy_meV_per_magnetic_atom": 188}]}, "ground_state": {"method": "r²SCAN+rVV10", "program": "dft", "energy_above_hull_meV_per_atom": 0}, "notes_on_the_results": {"notes": ["By their coarse meshes of k-points, the list's energies can be several meV off.", "The runs in the list of orders had another structure, spin state or filling of the orbitals than the ground state, so their energies don't measure the coupling of its spins.", "The magnetic order is undecided, since an order that lay near or below parallel spins in rougher runs has no final run on this structure. The values are for the lowest that has one.", "This is the lowest state, but for one that is told of below, found from ten collinear starts. The list's distances and energies, per Ce, are from rougher runs with fewer k-points, on the structure to which parallel spins first relaxed. With the two compared states relaxed and with the full k-points, the best other state lies 27 meV per Ce higher. The list leaves out further states, from +61 up.", "Parallel spins gain 144 meV per Ce by a distortion that changes the crystal's symmetry, to which an opposed order led. Much of that gain may come from another filling of the f orbitals, and not from the atoms' moves.", "An earlier run with moments ended about 16 meV per atom below the ground state that is given, in a state of the electrons that the final runs didn't find again. So the crystal's energy is probably too high by about that, and the differences between its magnetic orders are in doubt.", "Another order, which lay 0.4 meV per Ce above parallel spins in the rougher runs, has no final run on this state's structure. So their lead may be smaller."]}}